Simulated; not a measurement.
{"formula": "Li2Ti6O13", "space_group": "C2/m", "property": "surface energy and band edges", "of": {"face": "(1 1 0)", "termination": "O, with O at 0.21 Å and TiO at 0.43 Å beneath it as cut"}, "method": {"name": "r²SCAN on a slab, with HSE06 for the band edges that are marked so", "program": "dft", "known_error": "In our tests on ten faces, ionisation energies were on average 0.4 eV off in HSE06 and 0.8 in r²SCAN, and up to 1.1 and 1.7 too low (MgO), and seven faces' affinities 0.3 and 0.4 eV off on average, and up to 0.9 and 1.2; the surface energy is untested."}, "notes": ["The band edges are the crystal's own, and leave out the face's states in the gap.", "The cut breaks 8.4 Ti–O (1.94 to 1.96 Å) bonds per nm², for the two new faces together.", "The slab is bare and stoichiometric. A learned potential (PET-OMat) chose its cut and starting positions, from which r²SCAN relaxed it, with its middle held. A reconstruction may have been missed.", "The remaining notes are on the crystal's structure and ground state.", "In a wide-gap oxide of Ti, V, Nb, Ta, Mo or W, the gap in r²SCAN is typically 0 to 15% below the measured edge of absorption, by our tests."], "caution": "Some of these results are doubtful; see the notes after them.", "values": {"surface_energy_J_per_m2": 0.7, "ionisation_energy_eV": 7.32, "electron_affinity_eV": 3.89, "ionisation_energy_hse06_eV": 8.05, "electron_affinity_hse06_eV": 3.42, "gap_at_face_eV": 3.14, "filled_surface_states_above_valence_top_eV": 0.29, "tensile_surface_stress_averaged_over_directions_N_per_m": 2.1, "outer_atoms_move_out_from_slab_middle_A": {"O": -0.02}}, "structure": {"cell": {"a": 15.377, "b": 3.743, "c": 9.163, "beta": 99.5}, "sites": [["Li", "4i", 0.049, 0, 0.7527], ["Ti", "4i", 0.115, 0, 0.0939], ["Ti", "4i", 0.167, 0, 0.4354], ["Ti", "4i", 0.2295, 0, 0.7711], ["O", "2a", 0, 0, 0], ["O", "4i", 0.0736, 0, 0.2879], ["O", "4i", 0.1292, 0, 0.6129], ["O", "4i", 0.1584, 0, 0.9049], ["O", "4i", 0.2389, 0, 0.2432], ["O", "4i", 0.2958, 0, 0.5725], ["O", "4i", 0.3531, 0, 0.8878]], "relaxed_in": "r²SCAN", "starting_structure": "a measured one from the Crystallography Open Database", "slab": {"atoms": 105, "thickness_A": 18.2, "surface_cell": {"a": 7.91, "b": 9.16, "gamma": 99.2}}}, "ground_state": {"method": "r²SCAN", "program": "dft", "energy_above_hull_meV_per_atom": 27, "magnetic_order": "none"}, "notes_on_the_results": {"notes": ["The surface stress isn't converged with thickness: a thinner slab gives 1.6 N/m."]}, "run_times": {"this_property": ["The learned potential PET-OMat, first guess at the structure, which DFT may not use (21 atoms): 11 s on 4 vCPUs (Intel Xeon).", "The learned potential PET-OMat, screening and relaxations of candidate slabs, 3 runs (at most 128 atoms): from 88 s (1 face) to 11 min (16 faces) on 16 vCPUs, summing to 18 min.", "r²SCAN relaxation in a fixed cell, 6 runs (cell with vacuum): from 22 s (63 atoms, 6 k-points, 6 steps) to 3.5 min (105 atoms, 6 k-points, 9 steps) on 16 vCPUs, summing to 9.3 min.", "r²SCAN single point, 11 runs: from 9 s (21 atoms, 78 k-points) to 2.6 min (126 atoms, 6 k-points, cell with vacuum) on 16 vCPUs, summing to 7.6 min.", "r²SCAN single point (21 atoms, 63 k-points): 23 s on 4 vCPUs (Intel Xeon).", "r²SCAN single point with band energies, 3 runs (cell with vacuum): from 3.2 min (105 atoms, 9 k-points, bands at 17 k-points) to 4.7 min (189 atoms, 6 k-points, bands at 14 k-points) on 16 vCPUs (Intel Xeon), summing to 12 min.", "r²SCAN single point with band energies, 2 runs (21 atoms, bands at 1 k-point): 14 s (25 k-points) and 17 s (36 k-points) on 4 vCPUs (Intel Xeon).", "HSE06 single point with band energies (21 atoms, 25 k-points, bands at 5 k-points): 15 s on 16 vCPUs (AMD EPYC).", "HSE06 single point, 3 runs (cell with vacuum): from 51 s (63 atoms, 4 k-points) to 7.3 min (126 atoms, 2 k-points) on 16 vCPUs, summing to 9.9 min.", "Together these used 15 vCPU-hours.", "These runs were for 3 cuts of its faces together."]}}